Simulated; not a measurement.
{"formula": "CuAgAu4", "space_group": "Cmmm", "property": "plasma frequency and Fermi velocity", "method": {"name": "r²SCAN", "program": "The DFT code and BoltzTraP2 26.3.1", "known_error": "In our tests on 28 metals, its plasma frequencies missed the measured ones by 13% in the median and were mostly too high, most of all in the magnets Fe and FeSn, at 1.7 and 2.6 times the measured."}, "notes": ["BoltzTraP2 interpolated the bands from 823 irreducible k-points. The sums over the Fermi surface are at 300 K, without spin–orbit coupling. The plasma frequency is Drude's, unscreened. All electrons are taken to have one mean free path λ, which isn't calculated. Correlations that make electrons heavier are left out."], "values": {"plasma_frequency_eV": 8.09, "rms_fermi_velocity_1e5_m_per_s": 12.6, "resistivity_times_mean_free_path_1e-16_ohm_m2": 9.66, "lowest_plasma_frequency_eV": 7.87, "highest_plasma_frequency_eV": 8.48, "resistivity_times_mean_free_path_along_best_axis_1e-16_ohm_m2": 8.94, "resistivity_times_mean_free_path_along_worst_axis_1e-16_ohm_m2": 10.1}, "structure": {"cell": {"a": 4.813, "b": 8.704, "c": 4.792}, "sites": [["Cu", "2a", 0, 0, 0], ["Ag", "2c", 0.5, 0, 0.5], ["Au", "4i", 0, 0.3351, 0], ["Au", "4j", 0, 0.1608, 0.5]], "relaxed_in": "r²SCAN", "starting_structure": "a calculated one from the Alexandria database"}, "ground_state": {"method": "r²SCAN", "program": "dft", "energy_above_hull_meV_per_atom": 59, "magnetic_order": "none"}, "notes_on_the_results": {"notes": ["The plasma frequency is 8.48 eV along b, 7.91 along a and 7.87 along c, with a root mean square of 8.09. On their own k-mesh, these sums have 0.26 states per eV and atom at the Fermi level.", "The resistivity times λ is 8.94 × 10⁻¹⁶ Ω m² along b, 10.1 along c and 10.1 along a, with a harmonic mean of 9.66."]}, "run_times": {"this_property": ["r²SCAN single point with band energies (6 atoms, 448 k-points, bands at 138 k-points): 16 s on 4 vCPUs (AMD EPYC).", "r²SCAN single point with band energies, 4 runs (6 atoms, 448 k-points): from 9 s (bands at 323 k-points) to 11 s (bands at 320 k-points) on 16 vCPUs, summing to 41 s.", "BoltzTraP2, band interpolation and Boltzmann transport, 3 runs (6 atoms, 5 bands): from 10 s (138 irreducible k-points) to 12 s (823 irreducible k-points) on 4 vCPUs (AMD EPYC), summing to 32 s.", "Together these used 14 vCPU-minutes."]}}